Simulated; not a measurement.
{"formula": "Ti2VMo3", "space_group": "Cmmm", "property": "optical response and colour of a metal", "method": {"name": "r²SCAN", "program": "dft", "known_error": "In our tests on 21 metals, its reflectance near 633 nm missed the measured one by 4 percentage points in the median, but by 19 to 28 in copper, TiN and AuAl₂, and in an earlier test by 38 in VN."}, "notes": ["The spectrum is that of independent particles, without local fields or spin–orbit coupling. The free electrons' damping isn't calculated, but taken as 0.1 eV. The transitions between bands are smeared by 0.1 eV, and their lifetimes, which would smooth peaks and dips, are left out.", "A reflectance is a flat surface's at normal incidence, and the colour is that of its mirror reflection in daylight. They and ε are means over polarisations. The film is free-standing and has that mean ε, and the sunlight is AM1.5G. The sphere is far smaller than the wavelength, and a value for a range is a mean over photon energy.", "The lowest plasmon is taken as the first energy at which ε₁ rises through zero with an ε₂ under 2, or under 5 if that zero is sharp. The strongest peak of energy loss can lie far higher. Over 8 eV ε₁ often grazes zero, so the plasmon can be many eV wide, and another zero could have counted. Its energy hasn't been tested against measurement."], "structure": {"cell": {"a": 4.469, "b": 12.983, "c": 6.297}, "sites": [["Ti", "2a", 0, 0, 0], ["Ti", "2d", 0, 0, 0.5], ["Ti", "4i", 0, 0.3337, 0], ["V", "4j", 0, 0.3332, 0.5], ["Mo", "4l", 0, 0.5, 0.2572], ["Mo", "8n", 0, 0.1705, 0.2598]], "relaxed_in": "r²SCAN", "starting_structure": "a calculated one from the Alexandria database"}, "values": {"unscreened_plasma_energy_of_free_electrons_eV": 6.09, "least_unscreened_plasma_energy_over_polarisations_eV": 5.63, "polarisation_of_plasmon_and_onset": "along c", "lowest_plasmon_eV": 10.98, "interband_onset_eV": null, "reflectance_percent": {"450 nm": 56, "550 nm": 58, "633 nm": 56, "650 nm": 56}, "permittivity_at_633_nm": {"ε1": -0.71, "ε2": 23}, "interband_ε2": {"0.5 eV": 102, "0.75 eV": 41, "1 eV": 25, "1.25 eV": 25, "1.5 eV": 20, "2 eV": 23, "3 eV": 21, "5 eV": 14}, "plasmonic_quality_−ε1/ε2_at_633_nm": 0.03, "colour_CIELAB": {"L*": 80, "a*": -1, "b*": 1, "C*": 2}, "sunlight_absorbed_by_an_opaque_piece_percent": 32, "daylight_through_a_10_nm_film_percent": 18, "width_of_hyperbolic_range_eV": 0.0, "absorption_of_a_small_sphere_in_water_um2_per_um3": {"400 to 700 nm": 12, "700 to 1350 nm": 4.3}, "mean_interband_ε2_from_800_to_2500_nm": 36}, "ground_state": {"method": "r²SCAN", "program": "dft", "energy_above_hull_meV_per_atom": 83, "magnetic_order": "none"}, "notes_on_the_results": {"notes": ["The free electrons' plasma energy is 6.09 eV (5.6 along a, 5.9 along b and 6.7 along c). The plasmon is given for light polarised along c, where the crystal conducts best. That polarisation's ε₁ first rises through zero at 1.87 eV, but with an ε₂ of 23 that is too damped to count as a plasmon. The lowest zero that is sharp, or has little loss, is the plasmon at 10.98 eV.", "Up to 8 eV, the mean ε₂ of the transitions between bands has a local peak of 25 at 3.8 eV. For light polarised along c, the ε₂ of the transitions between bands is already over 1 at 0.3 eV, the lowest energy that is looked at, so no onset is given. A clear window, in which it stays under 1 just above the plasmon, is looked for only where the plasmon lies under 5 eV.", "At 633 nm, by axis, ε is −1.5 + 20i along a, −1.3 + 24i along b and 0.72 + 25i along c. Depending on the polarisation, it reflects 55% along a, 58% along b and 56% along c, a contrast of 3 points.", "The absorption of a small sphere of it in water has no strong, clear peak between 0.5 and 5 eV, but rises to 30 μm² per μm³ by 5 eV. The sphere's plasmon needs ε₁ near −3.5 and a small ε₂.", "From 1.87 eV to 2.17 eV, ε₁ is negative for one polarisation and positive for another, and that is the widest of several such stretches. But to count as hyperbolic it has to be larger in size than ε₂ in both, and no such range is 0.05 eV wide. Within that stretch it comes nearest at 2.00 eV, where ε is −1.0 + 20i along a, −1.2 + 24i along b and 0.83 + 25i along c."]}, "run_times": {"this_property": ["r²SCAN single point with independent-particle optics (12 atoms, 320 k-points, 80-point k-mesh for the optics, 199 bands, k·p interpolation between the k-points): 2.5 min on 4 vCPUs (AMD EPYC)."]}}